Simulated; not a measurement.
{"formula": "V2Te3Se", "space_group": "C2/m", "property": "Bader charges", "method": {"name": "r²SCAN+rVV10, with Bader's analysis of the density", "program": "our DFT code", "known_error": "In our tests on over 100 crystals, our DFT code's and VASP's mean charges of an element differed by 0.01 e in the median, and by about 0.3 e at most, in perchlorates, where our DFT code's match a calculation with all the electrons."}, "notes": ["Sites are numbered by element in the order of the structure's list, and are given only where an element's atoms differ by 0.05 e or more.", "A Bader charge is not an oxidation state: in a salt it's usually smaller, and in an alloy it also counts how the atoms share the space.", "Our own script averages the atoms' charges, and gives any maximum of the density on a bond between two like atoms of a non-metal or metalloid to those atoms.", "Electrons between the atoms, as in an electride, count as an atom's unless the density has a maximum there.", "The values leave out spin–orbit coupling.", "The remaining notes are on the crystal's structure and ground state.", "Without a U, r²SCAN+rVV10 can turn an insulating sulfide or selenide with moments into a metal, as r²SCAN did GaV₄S₈ in our tests, though most such metals had no gap in HSE06 either.", "r²SCAN+rVV10 can give a metal moments that are too large, or that the real one lacks, and can choose the wrong order.", "r²SCAN's large moments on V made several metals' volumes over 5% too large in our tests."], "caution": "The crystal's structure or ground state is in some doubt; see the notes after the results.", "values": {"mean_charges_e": {"V": 1.19, "Te": -0.52, "Se": -0.83}, "charges_of_unlike_sites_e": {"Te1": -0.49, "Te2": -0.49, "Te3": -0.56}, "mean_basin_volumes_Å3": {"V": 11.0, "Te": 32.3, "Se": 27.8}}, "structure": {"cell": {"a": 14.129, "b": 3.552, "c": 13.078, "beta": 116.79}, "sites": [["V", "4i", 0.2473, 0, 0.3549], ["V", "4i", 0.2435, 0, 0.8491], ["Te", "4i", 0.1316, 0, 0.4802], ["Te", "4i", 0.1364, 0, 0.9807], ["Te", "4i", 0.3954, 0, 0.7822], ["Se", "4i", 0.3754, 0, 0.2756]], "relaxed_in": "r²SCAN+rVV10", "starting_structure": "a calculated one from the Alexandria database"}, "ground_state": {"method": "r²SCAN+rVV10", "program": "our DFT code", "energy_above_hull_meV_per_atom": 80, "magnetic_order": "ferromagnetic", "kind_of_order_is_decided_in_this_method": false}, "notes_on_the_results": {"notes": ["The remaining notes are on the crystal's structure and ground state.", "The magnetic order is undecided, since the lowest states are too close to rank with confidence."]}, "run_times": {"this_property": ["Our DFT code, r²SCAN+rVV10 single point with Bader charges (12 atoms, 392 k-points, spin-polarised): 2.5 min on 16 vCPUs (Intel Xeon)."]}}